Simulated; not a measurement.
{"formula": "C13H22O2", "space_group": "Cc", "property": "effective masses", "method": {"name": "r²SCAN+rVV10 without spin–orbit coupling or phonons, as the bare bands' conductivity masses, averaged over each edge's carriers at 300 K", "program": "The DFT code and BoltzTraP2 26.3.1"}, "notes": ["A carrier's mass is the harmonic mean over directions.", "The distance to the next band is the least at one k-point, among the states within 0.1 eV of the edge.", "Coordinates of k are in the reciprocal axes of the conventional cell.", "The remaining notes are on the crystal's structure and ground state.", "In a crystal of molecules, the gap in r²SCAN+rVV10 was typically 35 to 45% narrower than by G₀W₀ in our tests."], "structure": {"cell": {"a": 13.855, "b": 10.389, "c": 8.937, "beta": 116.56}, "sites": [["C", "4a", 0, 0.0894, 0], ["C", "4a", -0.0014, 0.1469, 0.1486], ["C", "4a", 0.0831, 0.3306, 0.8449], ["C", "4a", 0.2522, 0.3996, 0.6095], ["C", "4a", 0.2613, 0.16, 0.6188], ["C", "4a", 0.265, 0.2805, 0.3755], ["C", "4a", 0.2909, 0.1584, 0.305], ["C", "4a", 0.3019, 0.2805, 0.5654], ["C", "4a", 0.4104, 0.131, 0.361], ["C", "4a", 0.4094, 0.2252, 0.0999], ["C", "4a", 0.4213, 0.2956, 0.6753], ["C", "4a", 0.468, 0.2225, 0.2916], ["C", "4a", 0.4857, 0.3592, 0.3543], ["H", "4a", 0.0245, -0.0117, 0.0172], ["H", "4a", 0.075, 0.1337, 0.2601], ["H", "4a", 0.0969, 0.4437, 0.6786], ["H", "4a", 0.124, 0.3384, 0.9817], ["H", "4a", 0.1287, 0.2631, 0.8064], ["H", "4a", 0.1098, 0.4381, 0.4279], ["H", "4a", 0.1738, 0.1515, 0.5472], ["H", "4a", 0.1773, 0.2931, 0.3152], ["H", "4a", 0.2485, 0.1627, 0.1682], ["H", "4a", 0.2557, 0.0751, 0.3378], ["H", "4a", 0.2807, 0.1653, 0.7515], ["H", "4a", 0.2784, 0.4869, 0.5688], ["H", "4a", 0.2824, 0.4049, 0.7456], ["H", "4a", 0.2984, 0.0727, 0.6004], ["H", "4a", 0.2978, 0.365, 0.3419], ["H", "4a", 0.3317, 0.2743, 0.054], ["H", "4a", 0.3957, 0.1274, 0.0492], ["H", "4a", 0.4179, 0.0345, 0.318], ["H", "4a", 0.4458, 0.264, 0.8034], ["H", "4a", 0.4542, 0.1286, 0.4974], ["H", "4a", 0.4583, 0.2762, 0.051], ["H", "4a", 0.4965, 0.4256, 0.2689], ["O", "4a", 0.0827, 0.4543, 0.7768], ["O", "4a", 0.1375, 0.3949, 0.5376]], "relaxed_in": "r²SCAN+rVV10", "starting_structure": "a measured one from the Crystallography Open Database"}, "values": {"electron_mass_mₑ": 7.4, "electron_masses_by_direction_mₑ": {"at 4° from a": 5.4, "along b": 5.6, "at 4° from the normal to the ab plane": 23}, "electron_density_of_states_mass_mₑ": 7.4, "effective_density_of_conduction_states_at_300_K_per_cm3": 5e+20, "conduction_bottom_at": "zone-boundary point k = (1, 0, 0)", "distance_to_the_next_conduction_band_eV": 0.0, "hole_mass_mₑ": 5.8, "hole_masses_by_direction_mₑ": {"at 5° from c": 2.9, "at 5° from the normal to the bc plane": 8.7, "along b": 16}, "hole_density_of_states_mass_mₑ": 5.3, "effective_density_of_valence_states_at_300_K_per_cm3": 3e+20, "valence_top_at": "zone-boundary point k = (1, 0, 0)", "distance_to_the_next_valence_band_eV": 0.15}, "ground_state": {"method": "r²SCAN+rVV10", "program": "dft", "energy_above_hull_meV_per_atom": 139, "magnetic_order": "none"}, "notes_on_the_results": {"notes": ["The remaining notes are on the crystal's structure and ground state.", "Its volume ends 6% smaller than in the measured structure from which it began. The calculation leaves out thermal and zero-point expansion."], "on_the_method": {"known_error": "We have no test on crystals of molecules or on bands as narrow as its electrons' and holes', whose masses depend strongly on the functional, and whose real carriers often hop as small polarons."}}, "run_times": {"this_property": ["r²SCAN+rVV10 single point with band energies, 6 runs (74 atoms, 18 k-points): from 16 s (bands at 32 k-points) to 88 s (bands at 202 k-points) on 16 vCPUs, summing to 4.8 min.", "BoltzTraP2, band interpolation and Boltzmann transport (74 atoms, 4 bands, 235 irreducible k-points): 4 s on 4 vCPUs (AMD EPYC).", "Together these used 77 vCPU-minutes."]}}